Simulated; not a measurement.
{"formula": "Rb2VCl4F2", "space_group": "C2/m", "property": "relaxed structure and formation energy", "method": {"name": "r²SCAN+U+rVV10 (U = 1 eV on V)", "program": "dft", "known_error": "On oxides and halides with a U in our tests, it missed measured formation enthalpies by 0.03 eV per atom and volumes by 2% on average. Its competing phases and elements may have used any of our builds. Put on one zero, their energies agreed within 0.13 meV per atom in nine of ten, but about one magnetic run in fifty ended in another state."}, "notes": ["A learned potential took the relaxation's first steps, and DFT finished it. No distortion of lower symmetry was looked for, except any that an order of spins or orbitals brings, so the crystal may be unstable against one.", "The hull is built from a list of measured and predicted phases of these elements, in the same method. Most of those were relaxed by a learned potential and then loosely by DFT, which in a few left the potential's cell as it was.", "The energies of the metals with a U, and of O₂, F₂ and Cl₂, each have a shift that is fitted to measured formation enthalpies.", "In our tests on fluorides of Cr and Co, the method favoured the metal's higher valence by about 0.2 eV per metal atom, which bears on the energy above the hull.", "A label such as Cl1 counts that element's sites, in the structure's order.", "The formation energy is relative to bcc Rb, V's fitted energy, Cl₂'s fitted energy and F₂'s fitted energy.", "Our list of phases has no other structure of this formula, so none was compared.", "Its gap is called direct or indirect in the zone of the magnetic cell, which is twice as large as the crystal's primitive cell and folds its bands.", "In our tests on five chlorides and bromides, the gap in r²SCAN with a U was up to 1.5 eV too narrow. We have tested no fluoride, whose gap may be several eV too narrow.", "r²SCAN+U+rVV10 can choose the wrong magnetic order, or give one to a crystal that really has none.", "A U can give moments to a compound with one d electron that really has none, as it does the metal SrVO₃, and VO₂, whose ions really pair."], "caution": "Some of these results are doubtful; see the notes after them.", "values": {"formation_energy_eV_per_atom": -2.263, "energy_above_hull_meV_per_atom": 0, "band_gap_eV": 1.68, "gap_is_direct": true, "least_direct_gap_eV": 1.68, "density_g_per_cm3": 3.05, "volume_Å3_per_atom": 24.3, "magnetic_order": "antiferromagnetic", "kind_of_order_is_decided_in_this_method": true, "net_moment_μB_per_formula_unit": 0.0, "dimensions_of_bonding": 3, "is_polar": false, "nearest_neighbours_Å": {"V–F": 1.78, "V–Cl": 2.35, "Rb–F": 3.09}, "neighbours": {"Rb": "2 F at 3.09 Å and 8 Cl at 3.33 to 3.40 Å", "V": "2 F at 1.78 Å (180° apart) and 4 Cl at 2.35 Å [VF₂Cl₄ octahedron]", "Cl1": "1 V at 2.35 Å and 4 Rb (2 at 3.33 and 2 at 3.37 Å)", "Cl2": "1 V at 2.35 Å and 4 Rb (2 at 3.35 and 2 at 3.40 Å)", "F": "1 V at 1.78 Å and 2 Rb at 3.09 Å"}, "shortest_distances_of_other_pairs_Å": {"Rb–V": 3.97}, "lowest_mixture_of_other_formulas": [{"formula": "Rb2VCl6", "space_group": "Fm-3m", "share_of_atoms": 0.667, "formation_energy_eV_per_atom": -1.79, "structure_is_from": "the Materials Project"}, {"formula": "Rb2VF6", "space_group": "P-3m1", "share_of_atoms": 0.333, "formation_energy_eV_per_atom": -3.19, "structure_is_by_analogy": true}], "energy_above_that_mixture_meV_per_atom": -6}, "structure": {"cell": {"a": 8.958, "b": 9.88, "c": 6.651, "beta": 132.01}, "sites": [["Rb", "4g", 0, 0.2201, 0], ["V", "2c", 0, 0, 0.5], ["Cl", "4h", 0, 0.2383, 0.5], ["Cl", "4i", 0.2752, 0, 0.9692], ["F", "4i", 0.1622, 0, 0.4331]], "relaxed_in": "r²SCAN+U+rVV10 (U = 1 eV on V)", "before_relaxation": {"source": "a calculated one, made by putting other elements into a structure from the Materials Project or the Crystallography Open Database and relaxing it with the learned potential PET-OMat", "space_group": "C2/m", "cell": {"a": 9.58, "b": 10.316, "c": 6.82, "beta": 131.98}, "sites": [["Rb", "4g", 0, 0.2225, 0], ["V", "2c", 0, 0, 0.5], ["Cl", "4h", 0, 0.2303, 0.5], ["Cl", "4i", 0.2765, 0, 0.951], ["F", "4i", 0.1355, 0, 0.3991]]}}, "notes_on_the_results": {"notes": ["The lowest orders that were compared lie within 1 meV per magnetic atom of each other, so in this method the crystal would order only below about 10 K, if at all, unless other pairs of spins couple more strongly.", "Occupations of the d shells' natural orbitals, out of 1 for each spin, with U = 1 eV on V: V, majority 0.99, 0.36, 0.35, 0.20 × 2 and minority 0.35, 0.30, 0.16 × 2, 0.11.", "The electrons with a U may settle in several states, and this is the lowest that a search found in this cell."]}, "run_times": {"relaxation_and_ground_state": ["r²SCAN+U+rVV10 single point, 16 runs: from 6 s (9 atoms, 3×3×3 k-mesh, light settings) to 20 s (18 atoms, 16 k-points, spin-polarised, light settings) on 4 vCPUs (AMD EPYC), summing to 3.6 min.", "r²SCAN+U+rVV10 single point, 8 runs (spin-polarised): from 7 s (18 atoms, 18 k-points, light settings) to 22 s (18 atoms, 100 k-points) on 16 vCPUs (AMD EPYC), summing to 1.7 min.", "r²SCAN+U+rVV10 search for the lowest filling of the orbitals, 2 runs (spin-polarised, light settings): 33 s (18 atoms, 8 k-points) and 35 s (9 atoms, 12 k-points) on 4 vCPUs (AMD EPYC).", "r²SCAN+U+rVV10 relaxation, 4 runs (spin-polarised): from 9 s (9 atoms, 48 k-points, 2 steps) to 15 s (18 atoms, 24 k-points, 7 steps) on 16 vCPUs (AMD EPYC), summing to 50 s.", "r²SCAN+U+rVV10 single point with band energies, 3 runs (18 atoms, 100 k-points, spin-polarised): from 14 s (bands at 11 k-points) to 35 s (bands at 76 k-points) on 16 vCPUs (AMD EPYC), summing to 73 s.", "Together these used 79 vCPU-minutes."]}}